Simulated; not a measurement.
{"formula": "Pd6Cu5Bi", "space_group": "Cmmm", "property": "optical response and colour of a metal", "method": {"name": "r²SCAN", "program": "dft", "known_error": "In our tests on 21 metals, its reflectance near 633 nm missed the measured one by 4 percentage points in the median, but by 19 to 28 in copper, TiN and AuAl₂, and in an earlier test by 38 in VN."}, "notes": ["The spectrum is that of independent particles, without local fields or spin–orbit coupling. The free electrons' damping isn't calculated, but taken as 0.1 eV. The transitions between bands are smeared by 0.1 eV, and their lifetimes, which would smooth peaks and dips, are left out.", "A reflectance is a flat surface's at normal incidence, and the colour is that of its mirror reflection in daylight. They and ε are means over polarisations. The film is free-standing and has that mean ε, and the sunlight is AM1.5G. The sphere is far smaller than the wavelength, and a value for a range is a mean over photon energy.", "r²SCAN puts the filled d bands of Cu too high, so any transitions from them begin too low, in a true metal by some tenths of an eV.", "The lowest plasmon is taken as the first energy at which ε₁ rises through zero with an ε₂ under 2, or under 5 if that zero is sharp."], "values": {"unscreened_plasma_energy_of_free_electrons_eV": 4.88, "least_unscreened_plasma_energy_over_polarisations_eV": 4.24, "polarisation_of_plasmon_and_onset": "along c", "lowest_plasmon_eV": null, "interband_onset_eV": null, "reflectance_percent": {"450 nm": 57, "550 nm": 61, "633 nm": 61, "650 nm": 62}, "permittivity_at_633_nm": {"ε1": -6.8, "ε2": 19}, "interband_ε2": {"0.5 eV": 74, "0.75 eV": 44, "1 eV": 32, "1.25 eV": 28, "1.5 eV": 25, "2 eV": 19, "3 eV": 9.6, "5 eV": 5.9}, "plasmonic_quality_−ε1/ε2_at_633_nm": 0.35, "colour_CIELAB": {"L*": 82, "a*": -1, "b*": 3, "C*": 3}, "sunlight_absorbed_by_an_opaque_piece_percent": 35, "daylight_through_a_10_nm_film_percent": 24, "width_of_hyperbolic_range_eV": 0.0, "absorption_of_a_small_sphere_in_water_um2_per_um3": {"400 to 700 nm": 19, "700 to 1350 nm": 4.8}, "mean_interband_ε2_from_800_to_2500_nm": 38}, "structure": {"cell": {"a": 4.067, "b": 12.207, "c": 6.914}, "sites": [["Pd", "4k", 0, 0, 0.2311], ["Pd", "8n", 0, 0.3307, 0.2375], ["Cu", "2b", 0.5, 0, 0], ["Cu", "4i", 0, 0.1678, 0], ["Cu", "4j", 0, 0.1791, 0.5], ["Bi", "2c", 0.5, 0, 0.5]], "relaxed_in": "r²SCAN", "starting_structure": "a calculated one from the Alexandria database"}, "ground_state": {"method": "r²SCAN", "program": "dft", "energy_above_hull_meV_per_atom": 12, "magnetic_order": "none"}, "notes_on_the_results": {"notes": ["The free electrons' plasma energy is 4.88 eV (4.5 along a, 4.2 along b and 5.8 along c). The plasmon is given for light polarised along c, where the crystal conducts best. That polarisation's ε₁ first rises through zero at 8.28 eV, but with an ε₂ of 3.1 that is too damped to count as a plasmon. With such a loss a zero counts only if its width is under a fifth of its energy, and this one's width is 5.21 eV. That polarisation has no plasmon up to 24 eV.", "For light polarised along c, the ε₂ of the transitions between bands is already over 1 at 0.3 eV, the lowest energy that is looked at, so no onset is given.", "At 633 nm, depending on the polarisation, it reflects 58% along a, 61% along b and 65% along c, a contrast of 7 points.", "The absorption of a small sphere of it in water has no strong, clear peak between 0.5 and 5 eV, but rises to 68 μm² per μm³ by 5 eV. The sphere's plasmon needs ε₁ near −3.5 and a small ε₂.", "From 4.66 eV to 5.45 eV, ε₁ is negative for one polarisation and positive for another, and that is the widest of several such stretches. But to count as hyperbolic it has to be larger in size than ε₂ in both, and no such range is 0.05 eV wide. Within that stretch it comes nearest at 5.08 eV, where ε is 0.31 + 6.2i along a, −0.17 + 5.7i along b and −0.35 + 6.2i along c."]}, "run_times": {"this_property": ["r²SCAN single point with independent-particle optics (12 atoms, 384 k-points, 195 bands, k·p interpolation between the k-points): 6.7 min on 4 vCPUs (Intel Xeon)."]}}